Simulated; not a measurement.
{"formula": "Ba3Tb2O5Cl2", "space_group": "I4/mmm", "property": "Seebeck coefficient against doping and temperature", "of": {"carriers": "electrons"}, "method": {"name": "Boltzmann equation at a constant relaxation time, on HSE06's bands without spin–orbit coupling, as our own script fitted them to its levels and r²SCAN's", "program": "Our DFT code and BoltzTraP2 26.3.1", "known_error": "In our only tests with gaps over 1 eV in r²SCAN, on three oxides and TiCoSb, whose gaps reach 2.2 eV, it fell short of all 14 measured coefficients, typically by a third. Those tests were with spin–orbit coupling. Our checks add no k-points between the lines that a note describes, so a value can occasionally be off by several times what they show, above all where many bands cross near an edge, as in a supercell."}, "notes": ["Each mass is that of one parabolic band with as many electrons and the same conductivity or Seebeck coefficient.", "While one sign of carrier conducts, the coefficient depends on how the relaxation time changes with energy, and not on its length. The second set of values has scattering in proportion to the density of states, which in doped crystals missed measurements by more, nearly always falling short, and sometimes had the wrong sign.", "The highest power factor is sought among the dopings of 10¹⁷ to 10²¹ per cm³ that give the coefficient the carriers' own sign, and leave the Fermi level within 0.5 eV of the gap.", "Doping only moves the Fermi level in the static crystal's bands, which is crude at 10²¹ per cm³. Phonon drag and polarons are left out, and whether the crystal can be so doped or so heated isn't calculated.", "The remaining notes are on the crystal's structure and ground state.", "Tb is calculated as trivalent, with its 4f electrons held in the core, so their moment and levels are left out. Its PAW file is pslibrary's, regenerated with an added f projector that was set by agreement with VASP.", "Tb's filled 4f level can really lie above the anions' bands, and narrow the gap greatly.", "The gap in r²SCAN is usually too narrow, unless a real 4f level lies inside it."], "caution": "Some of these results are doubtful; see the notes after them.", "values": {"net_doping_per_cm3": [1e+18, 1e+19, 1e+20, 1e+21], "seebeck_coefficient_microvolt_per_K": {"300 K": [-447, -254, -94, -27], "600 K": [-538, -342, -158, -50], "900 K": [-593, -396, -207, -72]}, "seebeck_coefficient_with_scattering_by_density_of_states_microvolt_per_K": {"300 K": [-395, -204, -66, -20], "600 K": [-489, -294, -120, -31], "900 K": [-542, -345, -158, -39]}, "seebeck_coefficient_by_axis_microvolt_per_K": {"a": {"300 K": [-452, -260, -100, -27], "600 K": [-545, -349, -164, -51], "900 K": [-600, -402, -212, -72]}, "c": {"300 K": [-420, -224, -42, -17], "600 K": [-480, -281, -86, -40], "900 K": [-519, -321, -127, -87]}}, "conductivity_over_relaxation_time_1e18_per_ohm_m_s": {"300 K": [0.042, 0.41, 3.8, 30], "600 K": [0.038, 0.38, 3.6, 30], "900 K": [0.036, 0.36, 3.5, 29]}, "conductivity_over_relaxation_time_by_axis_1e18_per_ohm_m_s": {"a": {"300 K": [0.053, 0.53, 5.1, 44], "600 K": [0.051, 0.51, 5.0, 44], "900 K": [0.05, 0.5, 4.9, 43]}, "c": {"300 K": [0.019, 0.19, 1.2, 1.6], "600 K": [0.013, 0.12, 0.84, 1.7], "900 K": [0.0086, 0.084, 0.64, 1.9]}}, "fermi_level_above_the_conduction_band_bottom_eV": {"300 K": [-0.07, 0.0, 0.1, 0.44], "600 K": [-0.2, -0.07, 0.08, 0.43], "900 K": [-0.34, -0.16, 0.04, 0.42]}, "conductivity_mass_in_electron_masses": {"300 K": [0.67, 0.68, 0.74, 0.94], "600 K": [0.73, 0.74, 0.78, 0.95], "900 K": [0.78, 0.79, 0.81, 0.97]}, "seebeck_mass_in_electron_masses": {"300 K": [0.7, 0.7, 0.72, 0.88], "600 K": [0.71, 0.71, 0.71, 0.85], "900 K": [0.72, 0.72, 0.73, 0.83]}, "highest_power_factor_over_relaxation_time_1e10_W_per_m_K2_s": {"300 K": 3.7, "600 K": 9.1, "900 K": 17}, "doping_at_that_power_factor_per_cm3": {"300 K": 5e+19, "600 K": 1e+20, "900 K": 5e+20}, "seebeck_coefficient_at_that_power_factor_microvolt_per_K": {"300 K": -135, "600 K": -147, "900 K": -108}, "gap_of_these_bands_eV": 5.0}, "structure": {"cell": {"a": 4.444, "c": 24.975}, "sites": [["Ba", "2a", 0, 0, 0], ["Ba", "4e", 0, 0, 0.162], ["Tb", "4e", 0, 0, 0.4141], ["O", "2b", 0, 0, 0.5], ["O", "8g", 0, 0.5, 0.0975], ["Cl", "4e", 0, 0, 0.2944]], "relaxed_in": "r²SCAN", "starting_structure": "a calculated one from the Open Quantum Materials Database"}, "ground_state": {"method": "r²SCAN", "program": "our DFT code", "energy_above_hull_meV_per_atom": 6, "magnetic_order_without_4f_moments": "none"}, "notes_on_the_results": {"notes": ["The bands are r²SCAN's, corrected by a fit to HSE06's own levels at 54 k-points. Near the edges the fit misses a point that is left out of it by about 2 meV, on average.", "The bands have a gap of 5.00 eV, against a gap of 4.00 eV in r²SCAN. The 4f electrons of Tb are held in the core. That leaves out their moments, which would scatter the carriers, and their levels, which may lie in the gap and trap them.", "These bands leave out spin–orbit coupling, which our DFT code can't give with the PAW files that we made to hold 4f in the core. It would change the coefficient wherever it splits or moves a band's edge. In VASP's r²SCAN, the bands have a gap of 3.90 eV with it, and a gap of 4.02 eV without.", "The sums count the calculated bands' states within 1.2 eV of the band edges, with BoltzTraP2's limit on the Fermi function's argument (fd._FD_XMAX) set to 60. For the second set, our script finds the mean squared velocity at each energy in bins of 0.005 meV, on up to eight randomly shifted k-meshes.", "BoltzTraP2 interpolated the bands from 381 k-points that symmetry leaves distinct, and misses further points near the edges by about 1 meV. The crystal's lattice planes lie up to 12.5 Å apart, so each k-point near a band edge was put on a line of 16 across the zone, at right angles to those planes. As a check, the sums were repeated with lines of half as many, and with a Fourier series that is smoother from one line to the next, each time with other random shifts. That changes the given tables of Seebeck coefficients and conductivities by 1% or less, with a coefficient's size taken as at least 86 μV/K and at most 500.", "The values without an axis are for grains of all orientations side by side. It can conduct under 5% as well along c as it does at best, so the coefficient there is of little use."]}, "run_times": {"this_property": ["Our DFT code, r²SCAN single point with band energies, 5 runs (12 atoms, 49 k-points): from 6 s (bands at 4 k-points) to 26 s (bands at 68 k-points) on 4 vCPUs, summing to 71 s.", "Gaussian-process model of a hybrid's correction to the bands, 3 runs: 1 to 2 s each on 4 vCPUs (Intel Xeon), summing to 5 s.", "Our DFT code, HSE06 single point with band energies, 2 runs (12 atoms, 25 k-points, light settings): 2.6 min (bands at 20 k-points) and 3.5 min (bands at 28 k-points) on 16 vCPUs (AMD EPYC).", "Our DFT code, r²SCAN single point with band energies, 2 runs (12 atoms, 49 k-points, bands at 136 k-points): 37 to 49 s each on 16 vCPUs (Intel Xeon).", "BoltzTraP2, band interpolation and Boltzmann transport, 3 runs (12 atoms): from 37 s to 42 s (both of those: 19 bands, 381 irreducible k-points) on 4 vCPUs (AMD EPYC), summing to 2.0 min.", "Together these used 2.2 vCPU-hours."]}}